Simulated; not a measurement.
{"formula": "C4H8CuN2O6", "space_group": "P2_1/c", "property": "phonon spectrum", "method": {"name": "harmonic phonons by finite displacements in r²SCAN+rVV10", "program": "The DFT code for the forces and phonopy 4.13 for the interpolation, with our own scripts for the force constants and sums", "known_error": "In our tests of r²SCAN on magnetic insulators, mostly with a U, the highest optical frequency at Γ, without any longitudinal shift, was typically 1% from the measured one and at worst 35% (17 crystals), and the entropy, which lacks the spins' part, up to 22% too low (4)."}, "notes": ["The force constants are from frozen waves at 8 distinct wavevectors, on a superlattice that is at least 15 Å across.", "The LO–TO splitting is from Born charges and ε∞ found by perturbation theory with PBEsol+U, on the crystal as relaxed in PBEsol+U, with a U of 7 eV on Cu, so the longitudinal modes and the highest frequency are less sure than the rest.", "The optical frequencies at Γ are without the shift of the longitudinal modes.", "The sums over the modes are given whether or not the crystal survives to each temperature, and leave out anharmonicity, thermal expansion and the spins' part.", "An instability between the calculated wavevectors could be missed, as could a weak one to a uniform strain.", "The Debye temperature is that of a Debye spectrum with the same mean frequency, and can lie far from the usual one, which rests on the sound waves.", "A negative frequency is an imaginary one.", "Wavevectors q are in the reciprocal axes of the conventional cell.", "The remaining notes are on the crystal's structure and ground state.", "r²SCAN binds monovalent Cu in oxides too weakly against divalent Cu and the metal, by about 0.1 eV for each Cu atom in our test against measurement. So it makes Cu₂O unstable against CuO and Cu, though the real one is stable.", "Without a U, the gap in r²SCAN+rVV10 of a compound with moments on an open d shell can be several times too narrow.", "r²SCAN+rVV10 can choose the wrong magnetic order, or give one to a crystal that really has none."], "caution": "Some of these results are doubtful; see the notes after them.", "structure": {"cell": {"a": 7.595, "b": 7.839, "c": 7.84, "beta": 112.84}, "sites": [["N", "4e", 0.3695, 0.0905, 0.7575], ["H", "4e", 0.0945, 0.7237, 0.8204], ["H", "4e", 0.2645, 0.1342, 0.6393], ["H", "4e", 0.3369, 0.0357, 0.8599], ["H", "4e", 0.4243, 0.6846, 0.8245], ["Cu", "2a", 0, 0, 0], ["C", "4e", 0.0129, 0.2054, 0.293], ["C", "4e", 0.4493, 0.623, 0.7096], ["O", "4e", 0.076, 0.2305, 0.9531], ["O", "4e", 0.0705, 0.0642, 0.2589], ["O", "4e", 0.3141, 0.5883, 0.5622]], "relaxed_in": "r²SCAN+rVV10", "starting_structure": "a measured one from the Crystallography Open Database"}, "values": {"has_imaginary_modes": null, "highest_frequency_cm-1": 3471, "optical_frequencies_at_gamma_cm-1": [52, 57, 59, 68, 70, 71, 73, 92, 93, 96, 100, 112, 119, 124, 132, 137, 139, 146, 147, 149, 155, 159, 173, 178, 179, 187, 188, 189, 191, 206, 206, 206, 211, 215, 221, 224, 236, 238, 241, 242, 250, 258, 283, 285, 289, 324, 325, 343, 399, 417, 428, 632, 632, 646, 648, 705, 708, 711, 720, 813, 813, 824, 824, 851, 853, 867, 867, 1049, 1053, 1054, 1063, 1068, 1070, 1070, 1073, 1144, 1144, 1150, 1151, 1362, 1366, 1369, 1371, 1385, 1388, 1391, 1394, 1396, 1398, 1399, 1400, 1404, 1404, 1405, 1407, 1570, 1587, 1594, 1600, 1613, 1635, 1635, 1648, 1699, 1703, 1708, 1710, 2984, 2985, 2987, 2988, 3057, 3057, 3058, 3058, 3300, 3302, 3324, 3329, 3436, 3436, 3440, 3441], "highest_longitudinal_frequency_at_gamma_cm-1": 3471, "frequencies_at_zone_boundary_cm-1": {"q = (1/2, 0, 0)": [11, 37, 40, 51, 54, 65, 68, 76, 80, 82, 92, 102, 102, 103, 114, 115, 118, 126, 127, 129, 131, 153, 163, 169, 170, 171, 179, 181, 186, 189, 190, 198, 203, 206, 211, 213, 217, 223, 226, 229, 230, 247, 248, 249, 254, 279, 285, 290, 322, 325, 342, 399, 417, 428, 632, 633, 648, 651, 705, 709, 714, 716, 813, 816, 824, 824, 850, 853, 868, 869, 1049, 1052, 1054, 1063, 1068, 1070, 1071, 1073, 1144, 1144, 1150, 1151, 1361, 1371, 1371, 1372, 1385, 1392, 1392, 1394, 1395, 1397, 1401, 1402, 1403, 1404, 1407, 1407, 1570, 1586, 1594, 1614, 1615, 1629, 1635, 1635, 1699, 1706, 1715, 1748, 2984, 2985, 2987, 2988, 3057, 3057, 3058, 3058, 3300, 3303, 3329, 3338, 3436, 3440, 3440, 3444], "q = (0, 1/2, 0)": [25, 25, 50, 50, 61, 61, 69, 69, 79, 79, 95, 95, 106, 106, 117, 117, 130, 130, 132, 132, 135, 135, 146, 146, 172, 172, 180, 180, 186, 186, 192, 192, 204, 204, 212, 212, 219, 219, 227, 227, 238, 238, 255, 255, 262, 262, 306, 306, 317, 317, 374, 374, 425, 425, 632, 632, 647, 647, 711, 711, 721, 721, 817, 817, 823, 823, 853, 853, 868, 868, 1051, 1051, 1059, 1059, 1069, 1069, 1072, 1072, 1144, 1144, 1150, 1150, 1364, 1364, 1370, 1370, 1386, 1386, 1392, 1392, 1398, 1398, 1402, 1402, 1405, 1405, 1409, 1409, 1578, 1578, 1604, 1604, 1635, 1635, 1646, 1646, 1700, 1700, 1710, 1710, 2985, 2985, 2988, 2988, 3057, 3057, 3058, 3058, 3301, 3301, 3327, 3327, 3437, 3437, 3442, 3442], "q = (1/2, 0, 1/2)": [33, 33, 49, 49, 68, 68, 74, 74, 84, 84, 89, 89, 104, 104, 107, 107, 118, 118, 136, 136, 144, 144, 149, 149, 172, 172, 179, 179, 188, 188, 192, 192, 203, 203, 208, 208, 221, 221, 232, 232, 237, 237, 246, 246, 269, 269, 309, 309, 318, 318, 381, 381, 420, 420, 633, 633, 648, 648, 710, 710, 712, 712, 817, 817, 820, 820, 853, 853, 866, 866, 1050, 1050, 1059, 1059, 1069, 1069, 1072, 1072, 1144, 1144, 1150, 1150, 1362, 1362, 1372, 1372, 1389, 1389, 1394, 1394, 1396, 1396, 1401, 1401, 1403, 1403, 1407, 1407, 1582, 1582, 1609, 1609, 1619, 1619, 1635, 1635, 1703, 1703, 1724, 1724, 2986, 2986, 2988, 2988, 3057, 3057, 3058, 3058, 3301, 3301, 3331, 3331, 3438, 3438, 3441, 3441], "q = (0, 1/2, 1/2)": [34, 34, 53, 53, 62, 62, 76, 76, 78, 78, 89, 89, 95, 95, 120, 120, 124, 124, 127, 127, 149, 149, 154, 154, 169, 169, 179, 179, 188, 188, 192, 192, 199, 199, 213, 213, 218, 218, 222, 222, 237, 237, 238, 238, 291, 291, 301, 301, 324, 324, 360, 360, 422, 422, 632, 632, 648, 648, 713, 713, 715, 715, 812, 812, 825, 825, 850, 850, 870, 870, 1052, 1052, 1058, 1058, 1070, 1070, 1071, 1071, 1144, 1144, 1150, 1150, 1363, 1363, 1373, 1373, 1390, 1390, 1392, 1392, 1400, 1400, 1401, 1401, 1404, 1404, 1409, 1409, 1583, 1583, 1600, 1600, 1636, 1636, 1646, 1646, 1704, 1704, 1711, 1711, 2986, 2986, 2987, 2987, 3057, 3057, 3058, 3058, 3301, 3301, 3330, 3330, 3436, 3436, 3446, 3446], "q = (0, 0, 1/2)": [38, 38, 57, 57, 67, 67, 71, 71, 82, 82, 92, 92, 102, 102, 110, 110, 119, 119, 134, 134, 144, 144, 149, 149, 175, 175, 181, 181, 183, 183, 195, 195, 204, 204, 210, 210, 220, 220, 221, 221, 231, 231, 250, 250, 261, 261, 310, 310, 314, 314, 382, 382, 419, 419, 632, 632, 648, 648, 707, 707, 716, 716, 818, 818, 821, 821, 851, 851, 869, 869, 1050, 1050, 1059, 1059, 1069, 1069, 1072, 1072, 1145, 1145, 1150, 1150, 1362, 1362, 1373, 1373, 1389, 1389, 1395, 1395, 1398, 1398, 1399, 1399, 1404, 1404, 1407, 1407, 1579, 1579, 1605, 1605, 1630, 1630, 1646, 1646, 1702, 1702, 1720, 1720, 2986, 2986, 2988, 2988, 3057, 3057, 3058, 3058, 3301, 3301, 3330, 3330, 3436, 3436, 3450, 3450], "q = (1/2, 1/2, 0)": [38, 38, 62, 62, 68, 68, 72, 72, 85, 85, 93, 93, 103, 103, 109, 109, 126, 126, 132, 132, 140, 140, 146, 146, 169, 169, 178, 178, 191, 191, 198, 198, 200, 200, 206, 206, 224, 224, 229, 229, 241, 241, 253, 253, 260, 260, 304, 304, 315, 315, 373, 373, 422, 422, 633, 633, 648, 648, 713, 713, 715, 715, 818, 818, 820, 820, 851, 851, 870, 870, 1051, 1051, 1059, 1059, 1070, 1070, 1072, 1072, 1144, 1144, 1150, 1150, 1365, 1365, 1372, 1372, 1387, 1387, 1393, 1393, 1398, 1398, 1400, 1400, 1405, 1405, 1409, 1409, 1577, 1577, 1612, 1612, 1619, 1619, 1635, 1635, 1703, 1703, 1727, 1727, 2985, 2985, 2988, 2988, 3057, 3057, 3058, 3058, 3301, 3301, 3330, 3330, 3435, 3435, 3444, 3444], "q = (1/2, 1/2, 1/2)": [45, 45, 46, 46, 57, 57, 65, 65, 79, 79, 96, 96, 101, 101, 115, 115, 115, 115, 136, 136, 142, 142, 163, 163, 163, 163, 179, 179, 183, 183, 194, 194, 201, 201, 215, 215, 224, 224, 229, 229, 231, 231, 241, 241, 295, 295, 302, 302, 327, 327, 361, 361, 422, 422, 632, 632, 648, 648, 711, 711, 714, 714, 815, 815, 822, 822, 854, 854, 866, 866, 1051, 1051, 1058, 1058, 1070, 1070, 1071, 1071, 1144, 1144, 1151, 1151, 1363, 1363, 1372, 1372, 1390, 1390, 1392, 1392, 1399, 1399, 1400, 1400, 1406, 1406, 1407, 1407, 1583, 1583, 1613, 1613, 1615, 1615, 1635, 1635, 1703, 1703, 1723, 1723, 2986, 2986, 2987, 2987, 3057, 3057, 3058, 3058, 3300, 3300, 3330, 3330, 3439, 3439, 3440, 3440]}, "dispersion_cm-1": {"(ζ, 0, 0)": {"ζ = 0": [0, 0, 0, 52, 57, 59, 68, 70, 71, 73, 91, 93, 96, 100, 112, 121, 124, "…", 3341, 3436, 3440, 3441, 3446], "ζ = 1/4*": [-3, 23, 38, 48, 52, 69, 72, 72, 78, 79, 84, 89, 97, 104, 107, "…", 3339, 3436, 3440, 3441, 3445], "ζ = 1/2": [11, 37, 40, 51, 53, 65, 68, 76, 80, 82, 92, 102, 102, 103, 114, "…", 3338, 3436, 3440, 3440, 3444]}, "(0, ζ, 0)": {"ζ = 0": [0, 0, 0, 52, 57, 59, 68, 70, 71, 73, 92, 93, 96, 100, 119, 120, 124, "…", 3330, 3436, 3440, 3441, 3445], "ζ = 1/4*": [10, 28, 38, 46, 62, 63, 68, 72, 73, 73, 85, 93, 99, 102, 118, "…", 3329, 3436, 3439, 3441, 3444], "ζ = 1/2": [25, 25, 50, 50, 61, 61, 69, 69, 79, 79, 95, 95, 106, 106, 117, 117, 130, 130, 132, 132, 135, 135, 146, 146, 172, 172, 180, 180, 186, 186, "…", 3058, 3058, 3301, 3301, 3327, 3327, 3437, 3437, 3442, 3442]}, "(0, 0, ζ)": {"ζ = 0": [0, 0, 0, 52, 57, 59, 68, 70, 71, 73, 91, 93, 96, 100, 112, 119, 124, "…", 3329, 3436, 3440, 3441, 3470], "ζ = 1/4*": [14, 29, 50, 50, 60, 62, 68, 73, 75, 80, 85, 92, 95, 104, 113, "…", 3330, 3435, 3438, 3442, 3463], "ζ = 1/2": [38, 38, 57, 57, 67, 67, 71, 71, 82, 82, 92, 92, 102, 102, 110, 110, 119, 119, 134, 134, 144, 144, 149, 149, 175, 175, 181, 181, 183, 183, "…", 3058, 3058, 3301, 3301, 3330, 3330, 3436, 3436, 3450, 3450]}}, "density_of_states": {"bin_width_cm-1": 200, "percent_of_modes": [26, 15, 2, 6, 6, 10, 8, 6, 8, 0, 0, 0, 0, 0, 3, 3, 3, 3]}, "mean_frequency_cm-1": 1018, "mean_frequency_by_element_cm-1": {"N": 623, "H": 1678, "Cu": 204, "C": 902, "O": 481}, "debye_temperature_of_the_mean_frequency_K": 1953, "widest_gap_cm-1": 1236, "branch_groups": [{"branches": 54, "range_cm-1": [0, 442], "kinetic_energy_percent": {"O": 47, "C": 18, "N": 14, "Cu": 11, "H": 10}}, {"branches": 2, "range_cm-1": [631, 634], "kinetic_energy_percent": {"O": 31, "H": 29, "C": 21, "N": 18}}, {"branches": 2, "range_cm-1": [646, 651], "kinetic_energy_percent": {"O": 34, "H": 27, "C": 21, "N": 17}}, {"branches": 4, "range_cm-1": [704, 722], "kinetic_energy_percent": {"H": 85}}, {"branches": 4, "range_cm-1": [812, 830], "kinetic_energy_percent": {"O": 68, "C": 18, "H": 12}}, {"branches": 2, "range_cm-1": [850, 854], "kinetic_energy_percent": {"H": 75, "O": 12, "C": 12}}, {"branches": 2, "range_cm-1": [866, 870], "kinetic_energy_percent": {"H": 75, "C": 14}}, {"branches": 8, "range_cm-1": [1049, 1073], "kinetic_energy_percent": {"H": 64, "C": 32}}, {"branches": 4, "range_cm-1": [1144, 1151], "kinetic_energy_percent": {"H": 62, "N": 23, "O": 14}}, {"branches": 4, "range_cm-1": [1361, 1374], "kinetic_energy_percent": {"H": 42, "C": 31, "N": 24}}, {"branches": 12, "range_cm-1": [1385, 1416], "kinetic_energy_percent": {"H": 51, "O": 29, "C": 19}}, {"branches": 8, "range_cm-1": [1570, 1651], "kinetic_energy_percent": {"C": 43, "H": 38, "O": 16}}, {"branches": 4, "range_cm-1": [1699, 1748], "kinetic_energy_percent": {"C": 47, "H": 29, "O": 12, "N": 12}}, {"branches": 4, "range_cm-1": [2984, 2988], "kinetic_energy_percent": {"H": 92}}, {"branches": 4, "range_cm-1": [3057, 3058], "kinetic_energy_percent": {"H": 92}}, {"branches": 2, "range_cm-1": [3300, 3303], "kinetic_energy_percent": {"H": 96}}, {"branches": 2, "range_cm-1": [3324, 3345], "kinetic_energy_percent": {"H": 96}}, {"branches": 4, "range_cm-1": [3435, 3471], "kinetic_energy_percent": {"H": 90, "N": 10}}], "zero_point_energy_meV_per_atom": 189.3, "vibrational_free_energy_meV_per_atom": {"50 K": 189, "100 K": 187, "200 K": 179, "298 K": 166, "600 K": 104, "1000 K": -19}, "vibrational_entropy_J_per_K_mol_atoms": {"50 K": 1.8, "100 K": 5.0, "200 K": 10.6, "298 K": 14.8, "600 K": 24.6, "1000 K": 33.9}, "isochoric_heat_capacity_J_per_K_mol_atoms": {"50 K": 3.1, "100 K": 6.4, "200 K": 9.6, "298 K": 11.6, "600 K": 16.5, "1000 K": 19.9}, "isochoric_specific_heat_at_298_K_J_per_g_K": 1.0, "mean_on_site_force_constant_N_per_m": {"N": 868, "H": 238, "Cu": 218, "C": 934, "O": 437}, "rms_displacement_along_one_axis_at_298_K_Å": null, "rms_displacement_along_one_axis_at_0_K_Å": null, "rms_displacement_by_axis_at_298_K_Å": null}, "ground_state": {"method": "r²SCAN+rVV10", "program": "dft", "energy_above_hull_meV_per_atom": 155, "magnetic_order": "antiferromagnetic"}, "notes_on_the_results": {"notes": ["No mode is imaginary at the wavevectors that were calculated. Between them the interpolation dips to 5i cm⁻¹ in a few modes, which is probably its own error. Calculated directly at q = (1/5, 0, 0), where it gave 5i, the lowest mode is 7 cm⁻¹.", "The mode of 11 cm⁻¹ at q = (1/2, 0, 0) is within the calculation's noise of zero, and so might be imaginary.", "The zone's boundary is listed only where a wave doubles the cell. The softest mode there has 47% of its kinetic energy on O, 29% on Cu and 14% on C, and moves the atoms mostly along b.", "The displacements are unsettled and may be far off, and the sums at 50 to 200 K are less sure than the rest, since they rest on the longest waves, which the interpolation makes too soft.", "The forces are those of its calculated antiferromagnetic order at 0 K.", "The dispersion's lines are in the reciprocal axes of the conventional cell, and run from Γ up to the wave that doubles the primitive cell. A point with * is interpolated, which is least sure for the lowest branches, and can make a real mode imaginary. At ζ = 0 the longitudinal modes have their shift for that direction. Here the interpolation may well make the lowest modes too soft. Only the lowest and the highest modes are listed, and … stands for the rest."]}, "run_times": {"this_property": ["r²SCAN+rVV10 single point, 327 runs (spin-polarised): from 18 s (42 atoms, 4×4×4 k-mesh) to 11 min (210 atoms, 18 k-points) on 16 vCPUs, summing to 8.9 h.", "PBEsol+U single point, 2 runs (42 atoms, 3×3×3 k-mesh, spin-polarised): 7 to 20 s each on 16 vCPUs.", "PBEsol+U search for the lowest filling of the orbitals (42 atoms, 6 k-points, spin-polarised, light settings): 23 s on 4 vCPUs (Intel Xeon).", "PBEsol+U relaxation, 2 runs (42 atoms, spin-polarised): 26 s (90 k-points, 2 steps) and 84 s (3×3×3 k-mesh, 12 steps) on 16 vCPUs.", "PBEsol+U single point with band energies, 2 runs (42 atoms, 90 k-points, spin-polarised): 54 s (bands at 59 k-points) and 77 s (bands at 107 k-points) on 16 vCPUs (Intel Xeon).", "PBEsol+U DFPT permittivity and Born charges with their ground state (42 atoms, 32 k-points, further k-points of its own for the field's response, spin-polarised): 73 s on 16 vCPUs (AMD EPYC).", "phonopy, phonon spectrum and thermal properties from given force constants (42 atoms): 12 s on 4 vCPUs (AMD EPYC).", "phonopy, phonon density of states from given force constants (42 atoms): 7 s on 4 vCPUs (AMD EPYC).", "phonopy, phonon dispersion from given force constants (42 atoms): 1 s on 4 vCPUs (AMD EPYC).", "Together these used 143 vCPU-hours."]}}